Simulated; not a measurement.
{"formula": "ZnMnAl4Se8", "space_group": "C2", "property": "band gap and magnetic moments under pressure", "method": {"name": "r²SCAN, from cells of slightly less and more volume with the shape and atoms relaxed, at 0 K", "program": "dft", "known_error": "In our tests of r²SCAN on nine mostly stiff crystals without moments, the gap's dE/d ln V was on average 1.0 eV from the measured one and its dE/dP 7 meV per GPa, though a soft crystal's error per GPa can be many times that, and those tests say nothing of a magnet's slopes."}, "notes": ["The remaining notes are on the crystal's structure and ground state.", "r²SCAN can choose the wrong magnetic order, or give one to a crystal that really has none."], "caution": "Some of these results are doubtful; see the notes after them.", "values": {"gap_slope_with_pressure_meV_per_GPa": null, "gap_slope_with_log_volume_eV": null, "least_direct_gap_slope_with_log_volume_eV": null, "log_moment_slope_with_log_volume": 0.04, "hydrostatic_bulk_modulus_GPa": 41.8}, "structure": {"cell": {"a": 7.966, "b": 10.873, "c": 7.969, "beta": 89.98}, "sites": [["Zn", "2a", 0, 0, 0], ["Mn", "2b", 0, 0.5009, 0.5], ["Al", "2a", 0, 0.5012, 0], ["Al", "2b", 0, 0.9996, 0.5], ["Al", "4c", 0.2494, 0.7504, 0.247], ["Se", "4c", 0.0031, 0.1305, 0.2554], ["Se", "4c", 0.0057, 0.6341, 0.7608], ["Se", "4c", 0.2402, 0.8665, 0.5027], ["Se", "4c", 0.2437, 0.3704, 0.0057]], "relaxed_in": "r²SCAN", "starting_structure": "a guess, made by putting other elements into another crystal's structure, and relaxing or resizing it with learned potentials"}, "ground_state": {"method": "r²SCAN", "program": "dft", "energy_above_hull_meV_per_atom": 1, "band_gap_eV": 2.62, "magnetic_order": "antiferromagnetic"}, "notes_on_the_results": {"notes": ["With 2% less and more volume (steps of 0.02 in ln V), and the shape and atoms relaxed, in the same magnetic order, the pressure changes by +0.87 and −0.80 GPa, which is a bulk modulus of 41.8 GPa. Each 1% of volume changes a by 0.38%, b by 0.25% and c by 0.37%, and the angles too.", "The r²SCAN gap changes by +58 meV when squeezed and by −70 meV when stretched. Those make no single slope. The squeezed side alone gives a dE/d ln V of −2.90 eV and the stretched side −3.51, and neither counts as a result.", "The least direct gap changes by +58 meV when squeezed and by −70 meV when stretched. Those make no single slope. The squeezed side alone gives a dE/d ln V of −2.90 eV and the stretched side −3.51, and neither counts as a result.", "The integral of the spin density's size, which is 0.36 μB per atom, changes by −0.07% when squeezed and by +0.07% when stretched, so d ln m/d ln V is 0.04.", "The remaining notes are on the crystal's structure and ground state.", "Without a U, the gap in r²SCAN of a compound with moments on an open d shell can be several times too narrow."]}, "run_times": {"this_property": ["r²SCAN relaxation in a fixed cell, 11 runs (28 atoms, 60 k-points, spin-polarised): from 58 s (1 step) to 2.8 min (4 steps) on 16 vCPUs (AMD EPYC), summing to 21 min.", "r²SCAN single point with band energies, 3 runs (28 atoms, 60 k-points, bands at 49 k-points, spin-polarised): 96 s to 1.9 min each on 16 vCPUs (AMD EPYC), summing to 5.2 min.", "Together these used 7.0 vCPU-hours."]}}